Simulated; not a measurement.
{"formula": "PuRuB2", "space_group": "Pnma", "property": "surface energy and work function", "of": {"face": "(0 0 1)", "termination": "Ru, with Pu at 0.18 Å beneath it as cut"}, "method": {"name": "r²SCAN on a slab", "program": "dft", "known_error": "In our r²SCAN tests on four faces of Fe and Ni, work functions were 0.25 to 1.0 eV too low, and Fe's mean surface energy matched measurement; other magnets' are untested."}, "notes": ["The slab was started in the crystal's magnetic order, and no other was tried at the face.", "Its f electrons can settle in other orbitals than the crystal's, which isn't checked directly. In our tests that moved a metal's surface energy by about 0.1 J/m², and made an oxide's far too high.", "The surface stress is rough: in our test on one face of a metal, it went from 0.8 to 1.9 N/m with the mesh and the thickness.", "The moments are sizes, for each element's outermost atoms, however deep those lie. Each is within a sphere whose radius is about 0.4 of its atom's shortest bond, so a change in that bond at the face changes the value by that alone.", "The cut breaks 25.8 Pu–B (2.69 to 2.78 Å), 19.3 Pu–Ru (3.08 to 3.24 Å), 12.9 Ru–B (2.25 Å), 6.4 Pu–Pu (3.13 Å) and 6.4 Ru–Ru (3.01 Å) bonds per nm², for the two new faces together.", "The slab is bare and stoichiometric. A learned potential (PET-OMat) chose its cut and starting positions, from which r²SCAN relaxed it. A reconstruction may have been missed, and no other thickness was tried.", "The values leave out spin–orbit coupling.", "The remaining notes are on the crystal's structure and ground state.", "A partly filled 5f shell has several states in r²SCAN, and a calculation can end in one that is up to 0.1 eV per atom above the lowest, with another gap and another ranking of the magnetic orders. In our tests, r²SCAN's volumes for metals with moments on plutonium ran from 6% too small to 10% too large.", "The ground state's moments on plutonium are the spins alone, without the orbital moments that spin–orbit coupling brings. The real moments on plutonium, and their order, may be quite different, and in many such metals they vanish.", "DFT can miss strong correlation in the 5f bands of plutonium, so the real states at the Fermi level may be quite different.", "r²SCAN can give a metal moments that are too large, or that the real one lacks, and can choose the wrong order."], "values": {"surface_energy_J_per_m2": 2.39, "work_function_eV": 3.14, "tensile_surface_stress_averaged_over_directions_N_per_m": 2.0, "outer_atoms_move_out_from_slab_middle_A": {"Ru": -0.28}, "moment_within_spheres_of_topmost_atoms_μB": {"Pu": 4.92}, "their_moment_within_spheres_in_the_crystal_μB": {"Pu": 4.2}}, "structure": {"cell": {"a": 5.786, "b": 5.368, "c": 6.436}, "sites": [["Pu", "4c", 0.0021, 0.25, 0.1567], ["Ru", "4c", 0.3075, 0.25, 0.815], ["B", "8d", 0.1263, 0.0885, 0.5365]], "relaxed_in": "r²SCAN", "starting_structure": "a calculated one from the Materials Project", "slab": {"atoms": 32, "thickness_A": 12.9, "surface_cell": {"a": 5.37, "b": 5.79, "gamma": 90.0}}}, "ground_state": {"method": "r²SCAN", "program": "dft", "energy_above_hull_meV_per_atom": 0, "magnetic_order": "ferromagnetic"}, "run_times": {"this_property": ["The learned potential PET-OMat, first guess at the structure, which DFT may not use (16 atoms): 9 s on 4 vCPUs (AMD EPYC).", "The learned potential PET-OMat, screening and relaxations of candidate slabs, 3 runs (at most 96 atoms): from 50 s (1 face) to 3.0 min (13 faces) on 16 vCPUs (AMD EPYC), summing to 4.7 min.", "r²SCAN relaxation in a fixed cell, 3 runs (spin-polarised, cell with vacuum): from 14 min (32 atoms, 49 k-points, 6 steps) to 22 min (32 atoms, 42 k-points, 9 steps) on 16 vCPUs (AMD EPYC), summing to 55 min.", "r²SCAN single point, 6 runs (spin-polarised): from 2.6 min (16 atoms, 1,188 k-points) to 17 min (48 atoms, 77 k-points, cell with vacuum) on 16 vCPUs (AMD EPYC), summing to 49 min.", "Together these used 29 vCPU-hours.", "These runs were for 3 cuts of its faces together."]}}